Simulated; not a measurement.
{"material": "amorphous SiO₂/largely crystalline HfO₂ with an oxide layer of 75% Li and 25% Sc", "family": "dipole layers between amorphous silica and largely crystalline hafnia", "design": {"dopant": "Li", "codopant": "Sc", "share": 25}, "added_cations_1e14_per_cm2": {"Li": 5.44, "Sc": 1.81}, "method": "Learned potentials made this structure. NEP89 quenched the two films, and PET-MAD relaxed them, and then, with every mass set to 25 u, melted the middle of the stack at 5000 K, held it at 3200 K for 4.5 ps, cooled it to 1400 K in 9 ps and then to 100 K, and relaxed it. r²SCAN at 500 eV (PAW, Γ point, dipole correction) then relaxed it for up to 12 steps, towards 0.12 eV/Å. Atoms tagged 0 stayed where the potentials put them, and those tagged 2 moved as one body. The undoped stacks' and crystalline oxides' values were calculated beforehand in the DFT code, with the same PAW files. A threshold shift is the vacuum step of a blank, which is the same stack with a layer of HfO₂, less this stack's.", "check_against_measurements": "This method missed its check: for six elements, differences between mean shifts were 0.32 V off, where 0.25 was allowed and predicting no change gives 0.44. That supports a large change's direction, and not its size. The other quantities are unchecked. No measured shift was compared for Li. Measured with Sc alone, in other stacks: −0.05 V for a whole film of its oxide, with fixed charge taken out (Adachi et al., ECS Transactions 11(4), 157, 2007).", "limits": "There is no silicon channel, gate metal or fixed charge, and the layer was put at the interface by hand. The potentials have no explicit long-range electrostatics. PET-MAD's energies favour large dipoles more than r²SCAN's do, so it probably exaggerates differences between layers. The slab's free faces can set its gap. The melt's height is fixed by an assumed volume for each oxide, which the added thickness mostly repeats.", "note": "This is one small glass. Its step scatters from glass to glass by 0.6 to 1.2 V, depending on the layer, so only the mean of many is a prediction. A state's shares are as the DFT code divides it among the atoms, and another division would give other shares.", "zero_of_the_shifts": "The blank only adds HfO₂ to HfO₂, which should shift nothing, yet its vacuum step lies 0.26 ± 0.05 V from that of the stack with no layer, for an unknown cause. So the zero of these shifts is unsure by about that much, and those from the blank were mostly more negative than the measured ones.", "threshold_shift_of_all_cells_V": {"mean": -0.676, "standard_error": 0.066, "cells": 127, "mean_from_the_stack_with_no_layer": -0.414}, "r2SCAN": {"vacuum_step_hafnia_less_silica_eV": -1.106, "slab_gap_eV": 3.75, "highest_filled_state_shares": {"O": 0.93, "Si": 0.04, "Hf": 0.0, "Li": 0.03, "Sc": 0.0}, "lowest_empty_state_shares": {"O": 0.39, "Si": 0.0, "Hf": 0.61, "Li": 0.0, "Sc": 0.01}, "threshold_shift_V": 0.079, "largest_force_left_eV_per_angstrom": 0.108, "dopants": {"Li": {"effective_coordination_number": 2.5, "oxygen_bond_angstrom": 1.907, "share_of_its_oxygens_on_Si": 0.46, "share_of_its_oxygens_on_Hf": 0.69}, "Sc": {"effective_coordination_number": 4.64, "oxygen_bond_angstrom": 2.071, "share_of_its_oxygens_on_Si": 0.25, "share_of_its_oxygens_on_Hf": 0.75}}, "Si_O_Si_bridges": 43, "oxygens_on_one_Si": 10, "O_O_bonds": 0}, "structure_from_the_learned_potentials": {"cell_angstrom": [10.5, 10.5, 28.0], "elements": "O Si O Si O O O O O O Si O Si O O O O Si O Si O O O Si O O Si O O O O Si Si Si O O Si O Si O O O O O O O Si Si Si O Si O Si Si O Si O O O O Si O Si Si O O O O O O Si O O Hf O O O O O O O Hf O O Hf O O Hf Hf Hf Hf O O O O O Hf O O O O O Hf O Hf Hf Hf O Hf O Hf Hf O O O Hf O Hf Hf O O O O Hf O O O O O O Hf O O Hf O O Hf O O Hf Hf O O O O O Li O O O Sc Li Li Li Sc Li Li O", "tags": "10001100010110110101101110011001111100011100111000100111100001000000010011211212221112221112221121211221212112211211211221221222211222112112221111111111111111", "positions_angstrom": [[0.895, 2.849, 10.626], [8.499, 0.38, 6.576], [6.005, 5.307, 8.168], [9.253, 5.872, 7.111], [7.889, 3.778, 14.7], [7.053, 3.697, 9.875], [2.183, 1.842, 8.357], [8.112, 10.235, 8.019], [0.698, 2.908, 6.436], [6.344, 8.778, 9.152], [9.8, 2.844, 7.283], [10.07, 5.928, 10.601], [0.962, 1.693, 9.492], [5.594, 0.103, 7.55], [2.68, 2.508, 12.464], [1.441, 9.05, 12.363], [1.512, 9.627, 8.025], [6.512, 7.998, 10.556], [10.091, 1.973, 8.62], [9.414, 7.267, 9.922], [4.595, 4.21, 10.258], [7.318, 10.379, 5.564], [6.552, 0.686, 10.104], [5.192, 5.243, 11.453], [5.979, 9.051, 11.667], [7.854, 5.862, 6.278], [1.434, 7.113, 6.262], [10.386, 7.033, 13.02], [2.566, 8.524, 10.022], [1.994, 0.681, 5.996], [9.397, 4.352, 7.65], [1.115, 7.965, 13.633], [1.257, 9.22, 10.737], [1.188, 3.029, 12.268], [7.442, 6.31, 14.02], [0.643, 8.838, 14.906], [5.011, 2.874, 6.361], [5.503, 6.865, 6.061], [4.252, 7.87, 6.068], [8.096, 7.666, 10.75], [2.298, 6.934, 13.95], [1.133, 0.325, 10.399], [9.069, 6.907, 8.374], [4.816, 9.271, 5.353], [10.444, 8.491, 10.156], [3.906, 5.692, 12.312], [7.537, 4.824, 13.465], [2.5, 8.381, 8.417], [2.096, 2.129, 6.752], [8.59, 2.023, 6.554], [3.606, 5.962, 13.899], [5.71, 4.23, 5.78], [5.738, 3.947, 9.044], [10.222, 5.632, 12.212], [8.853, 4.772, 12.471], [5.682, 0.17, 11.432], [0.967, 4.648, 12.486], [1.685, 7.072, 7.881], [0.053, 6.23, 6.143], [9.991, 10.393, 6.27], [1.025, 9.971, 6.495], [6.199, 4.491, 12.544], [6.66, 10.376, 8.731], [6.28, 5.552, 6.567], [3.852, 8.416, 7.535], [5.303, 1.534, 5.479], [3.381, 3.003, 6.327], [5.571, 2.79, 7.906], [1.128, 8.597, 5.667], [0.105, 2.265, 13.208], [5.718, 0.02, 5.926], [2.946, 6.941, 5.576], [0.816, 2.737, 18.848], [8.171, 9.734, 16.877], [6.372, 9.268, 20.828], [6.638, 5.739, 16.701], [4.88, 2.082, 14.99], [6.37, 4.022, 20.829], [9.953, 0.296, 16.78], [8.123, 3.696, 22.64], [8.122, 8.947, 22.64], [4.62, 5.136, 21.122], [0.914, 0.017, 18.878], [2.344, 2.507, 16.679], [9.83, 1.483, 18.478], [9.871, 9.27, 20.824], [1.128, 1.253, 22.587], [8.12, 10.385, 21.114], [1.039, 3.936, 17.354], [4.71, 9.539, 17.267], [6.149, 0.605, 14.697], [9.874, 1.295, 20.633], [4.622, 1.253, 22.587], [2.868, 4.023, 20.83], [8.152, 0.733, 14.964], [9.497, 8.394, 17.679], [4.622, 10.384, 21.115], [4.819, 0.146, 18.95], [1.119, 3.694, 22.647], [5.783, 6.562, 10.734], [6.666, 8.31, 17.45], [6.371, 6.546, 20.638], [2.87, 7.8, 22.219], [6.303, 0.845, 12.762], [2.87, 2.547, 22.214], [3.987, 3.403, 16.261], [9.871, 2.549, 22.215], [1.403, 7.663, 18.021], [0.983, 9.419, 17.104], [1.117, 8.947, 22.641], [1.121, 5.134, 21.122], [10.021, 6.69, 18.508], [8.029, 8.66, 15.221], [2.874, 1.3, 20.627], [8.134, 0.188, 18.912], [2.926, 6.379, 18.52], [4.617, 3.694, 22.643], [6.236, 6.581, 18.497], [6.476, 7.383, 15.358], [9.874, 4.019, 20.828], [8.114, 1.257, 22.584], [1.105, 5.352, 19.025], [1.127, 6.506, 22.591], [1.12, 10.386, 21.114], [8.073, 2.768, 18.297], [2.876, 6.55, 20.635], [2.87, 9.274, 20.832], [9.871, 6.545, 20.637], [8.123, 6.505, 22.593], [9.977, 5.409, 16.987], [6.37, 1.617, 18.572], [6.369, 1.296, 20.628], [4.622, 8.943, 22.64], [6.372, 7.797, 22.219], [8.122, 5.692, 18.884], [9.922, 2.937, 16.51], [9.871, 7.802, 22.216], [4.695, 5.399, 19.046], [4.361, 7.714, 18.048], [6.369, 2.548, 22.212], [8.123, 5.135, 21.12], [4.621, 6.503, 22.597], [6.396, 0.453, 16.902], [5.224, 2.968, 17.762], [2.807, 5.035, 17.071], [4.166, 0.571, 11.236], [9.352, 9.415, 14.256], [2.852, 9.938, 16.816], [3.54, 4.482, 14.557], [4.755, 6.769, 14.656], [9.336, 2.285, 14.713], [2.74, 0.603, 12.352], [8.691, 4.023, 10.32], [2.394, 1.423, 18.712], [8.244, 4.351, 16.989], [4.158, 3.028, 13.456], [3.745, 2.361, 10.83], [5.344, 9.338, 15.253]]}, "structure_after_r2SCAN": {"cell_angstrom": [10.5, 10.5, 28.0], "elements": "O Si O Si O O O O O O Si O Si O O O O Si O Si O O O Si O O Si O O O O Si Si Si O O Si O Si O O O O O O O Si Si Si O Si O Si Si O Si O O O O Si O Si Si O O O O O O Si O O Hf O O O O O O O Hf O O Hf O O Hf Hf Hf Hf O O O O O Hf O O O O O Hf O Hf Hf Hf O Hf O Hf Hf O O O Hf O Hf Hf O O O O Hf O O O O O O Hf O O Hf O O Hf O O Hf Hf O O O O O Li O O O Sc Li Li Li Sc Li Li O", "tags": "10001100010110110101101110011001111100011100111000100111100001000000010011211212221112221112221121211221212112211211211221221222211222112112221111111111111111", "positions_angstrom": [[0.902, 2.926, 10.575], [8.499, 0.38, 6.576], [6.005, 5.307, 8.168], [9.253, 5.872, 7.111], [7.704, 4.095, 14.656], [7.021, 3.693, 9.911], [2.183, 1.842, 8.357], [8.112, 10.235, 8.019], [0.698, 2.908, 6.436], [6.334, 8.807, 9.149], [9.8, 2.844, 7.283], [10.048, 5.979, 10.588], [0.96, 1.736, 9.478], [5.594, 0.103, 7.55], [2.64, 2.591, 12.425], [1.332, 9.148, 12.293], [1.512, 9.627, 8.025], [6.498, 8.086, 10.574], [10.091, 1.973, 8.62], [9.386, 7.31, 9.907], [4.552, 4.28, 10.195], [7.318, 10.379, 5.564], [6.517, 0.754, 10.044], [5.056, 5.389, 11.35], [6.002, 9.193, 11.66], [7.854, 5.862, 6.278], [1.434, 7.113, 6.262], [10.285, 7.113, 12.987], [2.527, 8.532, 10.021], [1.994, 0.681, 5.996], [9.397, 4.352, 7.65], [0.957, 8.126, 13.567], [1.211, 9.276, 10.672], [1.142, 3.098, 12.22], [7.374, 6.615, 13.816], [0.461, 9.075, 14.77], [5.011, 2.874, 6.361], [5.503, 6.865, 6.061], [4.252, 7.87, 6.068], [8.072, 7.702, 10.747], [2.168, 7.139, 13.911], [1.095, 0.377, 10.371], [9.069, 6.907, 8.374], [4.816, 9.271, 5.353], [10.397, 8.552, 10.086], [3.699, 5.885, 12.076], [7.395, 5.09, 13.379], [2.5, 8.381, 8.417], [2.096, 2.129, 6.752], [8.59, 2.023, 6.554], [3.521, 6.275, 13.664], [5.71, 4.23, 5.78], [5.738, 3.947, 9.044], [10.15, 5.707, 12.198], [8.753, 4.872, 12.446], [5.578, 0.276, 11.324], [0.879, 4.71, 12.491], [1.685, 7.072, 7.881], [0.053, 6.23, 6.143], [9.991, 10.393, 6.27], [1.025, 9.971, 6.495], [6.039, 4.71, 12.506], [6.66, 10.376, 8.731], [6.28, 5.552, 6.567], [3.852, 8.416, 7.535], [5.303, 1.534, 5.479], [3.381, 3.003, 6.327], [5.571, 2.79, 7.906], [1.128, 8.597, 5.667], [0.035, 2.331, 13.116], [5.718, 0.02, 5.926], [2.946, 6.941, 5.576], [0.649, 3.225, 18.641], [8.02, 10.155, 16.617], [6.206, 9.777, 20.554], [6.458, 6.186, 16.436], [4.692, 2.434, 14.858], [6.204, 4.53, 20.556], [9.81, 0.741, 16.466], [7.957, 4.204, 22.366], [7.956, 9.455, 22.367], [4.454, 5.644, 20.849], [0.762, 0.498, 18.602], [2.227, 2.925, 16.56], [9.698, 1.95, 18.195], [9.705, 9.778, 20.551], [0.963, 1.762, 22.314], [7.955, 10.893, 20.841], [0.899, 4.39, 17.134], [4.542, 9.985, 17.018], [5.975, 1.0, 14.507], [9.708, 1.803, 20.36], [4.457, 1.762, 22.313], [2.702, 4.531, 20.556], [7.98, 1.114, 14.734], [9.338, 8.849, 17.44], [4.456, 10.892, 20.842], [4.638, 0.633, 18.676], [0.953, 4.202, 22.374], [5.713, 6.685, 10.672], [6.51, 8.749, 17.181], [6.205, 7.054, 20.364], [2.705, 8.308, 21.946], [6.086, 1.15, 12.574], [2.704, 3.055, 21.941], [3.862, 3.815, 16.099], [9.706, 3.057, 21.942], [1.233, 8.127, 17.796], [0.829, 9.86, 16.859], [0.951, 9.455, 22.368], [0.955, 5.642, 20.849], [9.857, 7.138, 18.235], [7.898, 9.064, 14.955], [2.708, 1.808, 20.354], [7.996, 0.648, 18.634], [2.764, 6.843, 18.248], [4.451, 4.202, 22.37], [6.07, 7.042, 18.225], [6.361, 7.788, 15.07], [9.708, 4.527, 20.555], [7.948, 1.765, 22.311], [0.948, 5.822, 18.755], [0.961, 7.014, 22.318], [0.954, 10.894, 20.841], [7.944, 3.21, 18.059], [2.71, 7.058, 20.362], [2.704, 9.782, 20.559], [9.705, 7.054, 20.364], [7.957, 7.014, 22.32], [9.807, 5.846, 16.726], [6.244, 2.05, 18.31], [6.203, 1.804, 20.355], [4.456, 9.451, 22.367], [6.206, 8.306, 21.946], [7.954, 6.156, 18.623], [9.817, 3.348, 16.32], [9.706, 8.31, 21.943], [4.523, 5.872, 18.78], [4.202, 8.168, 17.779], [6.203, 3.056, 21.939], [7.957, 5.644, 20.846], [4.455, 7.011, 22.324], [6.244, 0.868, 16.663], [5.194, 3.476, 17.524], [2.662, 5.486, 16.808], [4.043, 0.564, 11.052], [9.246, 9.859, 14.023], [2.693, 10.344, 16.514], [3.535, 4.836, 14.382], [4.71, 7.186, 14.2], [9.23, 2.587, 14.581], [2.726, 0.675, 12.34], [8.634, 4.054, 10.392], [2.231, 1.924, 18.458], [8.064, 4.775, 16.755], [4.064, 3.343, 13.332], [3.667, 2.419, 10.766], [5.176, 9.731, 15.014]]}, "run_times": ["melt and quench of 2 cells with the learned potential PET-MAD, 64 runs (158 atoms): 2,094 to 6,253 s each on 4 vCPUs (AMD EPYC, Intel Xeon).", "r²SCAN relaxation, 127 runs (158 atoms): 86 to 1,004 s each on 16 vCPUs (AMD EPYC, Intel Xeon).", "HSE06 single point, 4 runs (158 atoms): 359 to 595 s each on 16 vCPUs (AMD EPYC, Intel Xeon)."]}